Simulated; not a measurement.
{"formula": "GaAs", "space_group": "F-43m", "property": "a dopant's or impurity's charge states, levels and formation energy", "of": {"defect": "interstitial Li"}, "series": ["Guests between the atoms in GaAs (F-43m)", "Li between the atoms in different crystals"], "results": {"r²SCAN": {"method": {"name": "r²SCAN supercell at one k-point, searched from several starting structures in PBEsol, corrected for its size, and set against HSE06's band edges, with the energies of the states that are stable or nearly so from a larger supercell of 128 atoms at four k-points", "program": "VASP 6.6.1 for the supercells and the alignment of the band edges, and our DFT code for the host's permittivities, gap in HSE06 and competing phases, with our own scripts for the search, the relaxations and the size correction", "known_error": "As it's run here, against 10 measured levels of interstitials (all in Si or Ge), this method was 0.08 eV off on average, or 7% of the gap (18% at worst), where guessing mid-gap is 27% off. Any that it didn't find in the gap (2) count as at its edge. That passed our mark. The tests of the method as it's run here weren't blind: the calculation, and our rules for which values count, were refined after results on those cases had been seen, though nothing was fitted to them. Formation energies were checked only for 8 interstitial 3d metals in Si, and were 0.43 eV (16%) from measured ones on average, and mostly too low.", "formation_energies": "They are VASP's, all lowered by 0.01 eV, which is our DFT code's difference from it on single points at a charge of +1, each with its own elements. That is because VASP's PAW files here are lighter."}, "values": {"host_band_gap_in_HSE06_eV": 1.36, "stable_charges": [1, 0], "transition_levels": [{"charges": "+1/0", "rests_on": "a hydrogen-like model with r²SCAN's band mass", "above_valence_band_eV": 1.35, "below_conduction_band_eV": 0.01, "kind": "shallow donor"}], "formation_energy_with_fermi_level_at_valence_band_top_eV": {"+1": -0.16, "0": 1.19}, "formation_energy_with_fermi_level_in_mid_gap_eV": 0.51, "growth_for_these_energies": {"favours_the_defect": "most", "chemical_potentials_from_elements_at_0_K_eV": {"Li": -0.87}, "in_equilibrium_with": ["solid Li₂Ga₇ from the Materials Project", "solid Li₃GaAs₂ from our own calculations"]}}, "bader_charges": {"method": "Bader's partition of r²SCAN's density in our DFT code, on VASP's structures and spins, in units of e. They are usually much smaller than formal charges.", "by_the_cell's_charge": {"+1": {"guest": 0.87, "nearest_neighbours": [{"element": "Ga", "count": 6, "mean_charge": 0.74, "in_the_perfect_crystal": 0.77}, {"element": "As", "count": 4, "mean_charge": -0.89, "in_the_perfect_crystal": -0.77}]}}}, "second_code": {"method": "Our DFT code repeated the stable states in r²SCAN as single points on VASP's structures and spins, with its own PAW files and its own energies of the elements. It then searched each for a lower electronic state, with the spin free and the atoms held. The structures, the band edges, any change in a larger supercell and any hydrogen-like estimate are taken from the first calculation, so those aren't checked.", "formation_energy_from_the_elements_in_mid_gap": {"VASP_eV": -0.35, "dft_eV": -0.36, "difference_as_percent": -2.3}, "search_by_charge": {"+1": "It found no state more than 0.05 eV lower."}}}, "HSE06": {"method": {"name": "HSE06 supercell at one k-point, with the atoms relaxed from where r²SCAN left them after a search in PBEsol, and corrected for its size, with r²SCAN's changes of energy in a larger supercell of 128 atoms at four k-points", "program": "Our DFT code, after the semilocal runs in VASP 6.6.1, with our own scripts for the search, the relaxations and the size correction", "known_error": "As it's run here, against 9 measured levels of interstitials (all in Si or Ge), this method was 0.13 eV off on average, or 12% of the gap (28% at worst), where guessing mid-gap is 26% off. Any that it didn't find in the gap (2) count as at its edge. That missed our pass mark, since it lacked over a fifth of the levels. It gave no value for 1 more. The tests of the method as it's run here weren't blind: the calculation, and our rules for which values count, were refined after results on those cases had been seen, though nothing was fitted to them."}, "values": {"host_band_gap_eV": 1.36, "stable_charges": [1, 0], "transition_levels": [{"charges": "+1/0", "rests_on": "a hydrogen-like model with r²SCAN's band mass", "above_valence_band_eV": 1.36, "below_conduction_band_eV": 0.0, "kind": "shallow donor"}]}}, "DD-RSH-CAM": {"method": {"name": "DD-RSH-CAM supercell at one k-point, with the atoms relaxed from where r²SCAN left them after a search in PBEsol, and corrected for its size, with r²SCAN's changes of energy in a larger supercell of 128 atoms at four k-points", "program": "Our DFT code, after the semilocal runs in VASP 6.6.1, with our own scripts for the search, the relaxations and the size correction", "known_error": "As it's run here, against 9 measured levels of interstitials (all in Si or Ge), this method was 0.23 eV off on average, or 20% of the gap (54% at worst), and mostly too high, where guessing mid-gap is 26% off. Any that it didn't find in the gap (2) count as at its edge. That missed our pass mark, since it lacked over a fifth of the levels. It gave no value for 1 more. The tests of the method as it's run here weren't blind: the calculation, and our rules for which values count, were refined after results on those cases had been seen, though nothing was fitted to them."}, "values": {"host_band_gap_eV": 1.57, "stable_charges": [1, 0], "transition_levels": [{"charges": "+1/0", "rests_on": "a hydrogen-like model with r²SCAN's band mass", "above_valence_band_eV": 1.57, "below_conduction_band_eV": 0.0, "kind": "shallow donor"}]}}}, "agreement": "The functionals r²SCAN, HSE06 and DD-RSH-CAM agree that this defect can turn positive (a donor level), and that it is stable at a charge of +1 and 0. A level counts here however deep it is, and needn't dope the crystal. The one level that can be compared is (+1/0): r²SCAN, HSE06 and DD-RSH-CAM make it shallow by the same hydrogen-like model, and differ by 1% of the gap. These results aren't independent: the hybrids start from r²SCAN's structures and spins, or from each other's, and try no other charge, and r²SCAN takes HSE06's band edges.", "formation_energy_from_the_elements_in_mid_gap": {"about": "The guest comes from its element at 0 K, and any atom that it replaces returns to its own, so no compound limits their chemical potentials. The Fermi level is in the middle of HSE06's gap, and each method has its own lowest charge there. The elements have r²SCAN's structures and magnetic orders in each method, but for weak moments and moves worth under 0.05 eV, and any change that r²SCAN found in a larger supercell is added in each. Unless it's noted otherwise, the r²SCAN and rev-vdW-DF2 values are VASP's, shifted by our DFT code's difference from it on single points in r²SCAN. The HSE06 value comes from the same code and supercells as its levels, with no dispersion forces. The rev-vdW-DF2 value comes from single points in VASP on r²SCAN's structures and spins, at each charge within 0.5 eV of the lowest in r²SCAN. HSE06's and rev-vdW-DF2's formation energies haven't been checked against measurements.", "r²SCAN": {"program": "VASP, shifted towards our DFT code", "charge": 1, "energy_eV": -0.36}, "HSE06": {"program": "our DFT code", "charge": 1, "energy_eV": -0.36, "by_charge_with_fermi_level_at_valence_band_top_eV": {"+1": -1.04}}, "rev-vdW-DF2": {"program": "VASP, shifted towards our DFT code", "charge": 1, "energy_eV": -0.3}, "agreement": {"on_the_sign": "they agree", "spread_eV": 0.06, "spread_as_percent_of_the_mean_size": 18}}, "explaining_quantities": {"about": "These are for the first supercell, and the charges that came out stable, except those whose energy is only an estimate. Each functional relaxes from the last one's structure, and stops once it's predicted to gain under 8 meV more (16 in r²SCAN, after its first step), so distances may be a few hundredths of an Å off its own minimum, or still the last one's. One k-point can split bonds that should be equal, by as much as 6% for a soft centre in a narrow gap, and so a splitting of that size doesn't show a real distortion. A guest's move off its site may be false too. Orbitals are Kohn–Sham ones at the supercell's one k-point, which misses the band edges, and count from that functional's own valence-band top with no correction for the cell's charge, so they aren't transition levels. The nearest atoms needn't all be bonded.", "host_band_edges_on_r²SCAN's_structure_with_the_mean_potentials_aligned": {"r²SCAN": {"valence_band_top_eV": 0.0, "conduction_band_bottom_eV": 0.93}, "HSE06": {"valence_band_top_eV": -0.17, "conduction_band_bottom_eV": 1.19}}, "host_static_permittivity_in_r²SCAN_principal_values": [13.6, 13.6, 13.6], "r²SCAN": {"moments_and_shares": "within VASP's atomic spheres", "by_charge": {"+1": {"no_atom_moved_in_this_functional": true, "nearest_atoms_Å": {"As": [2.46, 2.47, 2.53, 2.54], "Ga": [2.83, 2.87, 2.88, 2.88, 2.89, 2.93]}, "largest_move_of_a_host_atom_Å": 0.07, "the_cell's_moment_μB": 0, "highest_filled_orbital": {"eV": -0.17, "percent_on_the_guest": 0}, "lowest_empty_orbital": {"eV": 1.8, "percent_on_the_guest": 1}}}}, "HSE06": {"moments_and_shares": "Hirshfeld's and Voronoi's, in our DFT code", "by_charge": {"+1": {"no_atom_moved_in_this_functional": true, "nearest_atoms_Å": {"As": [2.46, 2.47, 2.53, 2.54], "Ga": [2.83, 2.87, 2.88, 2.88, 2.89, 2.93]}, "largest_move_of_a_host_atom_Å": 0.07, "the_cell's_moment_μB": 0, "highest_filled_orbital": {"eV": -0.23, "percent_on_the_guest": 0}, "lowest_empty_orbital": {"eV": 2.25, "percent_on_the_guest": 2}}}}, "DD-RSH-CAM": {"moments_and_shares": "Hirshfeld's and Voronoi's, in our DFT code", "by_charge": {"+1": {"no_atom_moved_in_this_functional": true, "nearest_atoms_Å": {"As": [2.46, 2.47, 2.53, 2.54], "Ga": [2.83, 2.87, 2.88, 2.88, 2.89, 2.93]}, "largest_move_of_a_host_atom_Å": 0.07, "the_cell's_moment_μB": 0, "highest_filled_orbital": {"eV": -0.22, "percent_on_the_guest": 0}, "lowest_empty_orbital": {"eV": 2.32, "percent_on_the_guest": 3}}}}}, "structure": {"host": {"relaxed_in": "r²SCAN", "relaxed_by": "our DFT code", "cell": {"a": 5.668}, "sites": [["Ga", "4a", 0, 0, 0], ["As", "4c", 0.25, 0.25, 0.25]], "starting_structure": "a measured one from the Crystallography Open Database"}, "defect_in_r²SCAN": {"supercell_vectors_Å": [[-8.502, 0.0, 8.502], [0.0, 8.502, 8.502], [-8.502, 8.502, 0.0]], "the_16_nearest_atoms_from_the_guest_by_charge_Å": {"+1": [["As", 1.44, 1.38, -1.43], ["As", -1.44, 1.38, 1.45], ["As", -1.44, -1.5, -1.43], ["As", 1.45, -1.5, 1.46], ["Ga", 0.0, 2.83, 0.01], ["Ga", -0.01, -0.06, -2.87], ["Ga", 2.88, -0.06, 0.02], ["Ga", -2.88, -0.06, 0.01], ["Ga", 0.0, -0.06, 2.89], ["Ga", 0.0, -2.93, 0.01], ["As", -1.43, 4.2, -1.42], ["As", 1.43, 4.2, 1.44], ["As", -1.43, 1.37, -4.25], ["As", -4.26, 1.36, -1.42], ["As", 4.26, 1.37, 1.44], ["As", 1.43, 1.36, 4.27]]}}}, "notes": {"on all the methods": ["Charges from +1 to −1 were calculated, in a supercell of 54 atoms whose images lie 12.0 Å apart. There, at one mean-value k-point, away from Γ, VASP relaxed 20 defect structures with PBEsol, and then, with r²SCAN, the best at each charge that the defect held. A relaxation stops, often at its first step in the second functional, once it is predicted to gain under 4 meV more in the first or 8 meV in the second (16 after its first step), and that gain is counted. One that runs out of steps may have up to 50 meV left. The size correction (after Kumagai and Oba) uses a static permittivity of 13.6. Of the structures in PBEsol, 12 began from random places, at a charge of +1. Where PBEsol left other forms near the best there, the lowest few were relaxed in r²SCAN too. That stage found no clearly lower state that is counted.", "At a charge of +1, it has 4 As at 2.46 to 2.54 Å and 6 Ga at 2.83 to 2.93 Å.", "Only its likeliest places and some random ones were calculated, so a lower one may have been missed.", "A guest that takes a host atom's site, and leaves that atom between the others, can count as this defect too, but the search often misses such forms. The values aren't compared with those of the two as separate defects, which may cost less.", "Only the nearest neighbours are listed, so longer bonds may be left out.", "Every value leaves out spin–orbit coupling, which in r²SCAN narrows the host's gap by 0.11 eV (11%).", "The host was relaxed with its symmetry kept. On a coarser k-mesh that both codes took, VASP's gap with the supercell's PAW files differs from our DFT code's in HSE06 by −0.016 eV (−1.2%), and in DD-RSH-CAM by −0.075 eV (−4.7%). The conduction-band bottom is set by our DFT code's gap, so depths below it from VASP's cells would change by as much against VASP's own.", "DD-RSH-CAM's share of exact exchange comes from the electronic permittivity in r²SCAN, and wasn't made self-consistent. Fitted to the screening in the random-phase approximation on r²SCAN's bands, its inverse range is 1.20 Å⁻¹.", "The search can still miss a lower structure. In 91 settled defects of a random sample, twelve further random starting structures at each charge that they held lowered the least energy at some Fermi level by over 0.1 eV in 11, in r²SCAN's first supercell. The median of those falls was 0.4 eV (17% of the gap), and the largest 1.9 eV. Counting unstable charges too, 27 of 424 states fell by over 0.1 eV. This record's values include no such further random structures.", "To scale any error here, 0.1 eV is 7.4% of this crystal's gap in HSE06. The tests and other runs of ours that the methods' notes cite mostly used earlier builds of the programs."], "on r²SCAN": ["Aligned by the mean electrostatic potential, HSE06's valence-band top lies 0.17 eV below r²SCAN's, and its conduction-band bottom 0.25 eV above r²SCAN's, whose gap is 0.93 eV with the supercell's settings. Unless it is said below, a deep level stays put while those edges move, so its depth changes by that edge's shift.", "With r²SCAN, VASP also relaxed the states that are stable or nearly so in a larger supercell, of 128 atoms whose images lie 16.0 Å apart, and corrected them likewise. That changed their energies by 0.00 eV at +1. In that cell they and the perfect crystal were last relaxed with four k-points in place of one, which by itself changed their energies by up to 0.01 eV. The results include those changes, while the structures are the first cell's. Any other charge takes the change of the nearest one that was repeated. Counting from the valence-band top, the first cell alone gave (+1/0) shallow, under 0.01 eV from the conduction-band bottom by a hydrogen-like model.", "The level (+1/0) is shallow: no deeper state of its electron was found by a search that began in PBEsol, and a hydrogen-like model with a calculated band mass of 0.072 free-electron masses binds it by under 0.01 eV.", "From its element at 0 K, whatever else that would form, it costs 0.87 eV less.", "With the Fermi level less than 0.16 eV above the valence-band top its energy is below zero, so it would form until it had pushed the Fermi level back.", "The chemical potentials rest on energies at 0 K in r²SCAN, by our DFT code, of the elements, the host and any competing phases, each relaxed within its symmetry and searched for lower magnetic states in small cells. Those phases were picked from lists of known and predicted crystals by earlier calculations and learned potentials' estimates, so one may have been missed. Unmeasured cells that seem to be only the host with a little of the guest weren't counted.", "The potentials depend on a compound of which our lists have no measured structure. If it isn't really so stable, the defect would usually cost less."], "on HSE06": ["Our DFT code then relaxed the perfect cell and two of the defect's structures in HSE06, on the same lattice. The perfect cell's atoms hardly moved. The valence-band top is the perfect cell's highest level, moved by HSE06's step from its k-point to the true top, and the gap of 1.4 eV is HSE06's by our DFT code.", "At each structure's end our DFT code searched for a lower electronic state, with the net spin free. The atoms were held in that search, so it can miss a state that is lower only once they have moved. For the states that count it found none more than 0.03 eV lower.", "With r²SCAN, VASP also relaxed the states that are stable or nearly so in a larger supercell, of 128 atoms whose images lie 16.0 Å apart, and corrected them likewise. That changed their energies by 0.00 eV at +1. In that cell they and the perfect crystal were last relaxed with four k-points in place of one, which by itself changed their energies by up to 0.01 eV. HSE06 wasn't run in that cell, and its energies at those charges are given the same changes. Any other charge takes the change of the nearest one that was repeated.", "As the Fermi level rises through the gap, the defect's charge goes from +1 to 0. (+1/0) is shallow: no deeper state of its electron was found, and a hydrogen-like model with a calculated band mass of 0.072 free-electron masses binds it by under 0.01 eV. No negative state was found to be stable in the gap.", "Counting from the valence-band top, the study from r²SCAN's energies, in the same gap, has (+1/0) shallow, under 0.01 eV from the conduction-band bottom by a hydrogen-like model.", "The defect's own relaxation in HSE06 gained 0.00 eV at +1 and 0.00 eV at 0.", "A shallow level's depth isn't the hybrid's own, since the model takes the mass and permittivity that the study in r²SCAN used."], "on DD-RSH-CAM": ["Our DFT code then relaxed the perfect cell and two of the defect's structures in DD-RSH-CAM, on the same lattice. The perfect cell's atoms hardly moved. The valence-band top is the perfect cell's highest level, moved by DD-RSH-CAM's step from its k-point to the true top, and the gap of 1.6 eV is DD-RSH-CAM's by our DFT code. DD-RSH-CAM's share of exact exchange falls from 100% at short range to 9% at long range, which is the inverse of the crystal's electronic permittivity, and is half way between at 0.4 Å.", "At each structure's end our DFT code searched for a lower electronic state, with the net spin free. The atoms were held in that search, so it can miss a state that is lower only once they have moved. For the states that count it found none more than 0.03 eV lower.", "With r²SCAN, VASP also relaxed the states that are stable or nearly so in a larger supercell, of 128 atoms whose images lie 16.0 Å apart, and corrected them likewise. That changed their energies by 0.00 eV at +1. In that cell they and the perfect crystal were last relaxed with four k-points in place of one, which by itself changed their energies by up to 0.01 eV. DD-RSH-CAM wasn't run in that cell, and its energies at those charges are given the same changes. Any other charge takes the change of the nearest one that was repeated.", "As the Fermi level rises through the gap, the defect's charge goes from +1 to 0. (+1/0) is shallow: no deeper state of its electron was found, and a hydrogen-like model with a calculated band mass of 0.072 free-electron masses binds it by under 0.01 eV. No negative state was found to be stable in the gap.", "Counting from the valence-band top, the study from r²SCAN's energies, in HSE06's gap of 1.4 eV, has (+1/0) shallow, under 0.01 eV from the conduction-band bottom by a hydrogen-like model.", "The defect's own relaxation in DD-RSH-CAM gained 0.00 eV at +1 and 0.02 eV at 0.", "A shallow level's depth isn't the hybrid's own, since the model takes the mass and permittivity that the study in r²SCAN used."]}, "run_times": ["HSE06 single point, with a search for lower states, in our DFT code (54 atoms): 153 s on 8 vCPUs (AMD EPYC).", "HSE06 relaxation, with a search for lower states, in our DFT code (54 atoms): 97 s on 8 vCPUs (AMD EPYC).", "HSE06 band edges of the host in our DFT code (2 atoms): 4 s on 16 vCPUs (AMD EPYC).", "HSE06 relaxation, with a search for lower states, in our DFT code, 2 runs (55 atoms): 12 to 19 s each on one H200.", "DD-RSH-CAM single point, with a search for lower states, in our DFT code (54 atoms): 197 s on 8 vCPUs (AMD EPYC).", "DD-RSH-CAM relaxation, with a search for lower states, in our DFT code (54 atoms): 93 s on 8 vCPUs (AMD EPYC).", "DD-RSH-CAM band edges of the host in our DFT code (2 atoms): 6 s on 16 vCPUs (AMD EPYC).", "DD-RSH-CAM relaxation, with a search for lower states, in our DFT code, 2 runs (55 atoms): 17 to 22 s each on one H200.", "HSE06 single point of a reference in our DFT code (1 atoms): 7 s on 8 vCPUs (AMD EPYC).", "r²SCAN single point, with a search for lower states, in our DFT code, 2 runs (54 to 55 atoms): 32 to 122 s each on 8 vCPUs (AMD EPYC, Intel Xeon).", "r²SCAN single point of a reference in our DFT code (1 atoms): 3 s on 8 vCPUs (AMD EPYC)."]}